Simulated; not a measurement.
{"material": "amorphous SiO₂/largely crystalline HfO₂ with an oxide layer of 75% Lu and 25% Ca", "family": "dipole layers between amorphous silica and largely crystalline hafnia", "design": {"dopant": "Ca", "codopant": "Lu", "share": 75}, "added_cations_1e14_per_cm2": {"Ca": 1.81, "Lu": 5.44}, "method": "Learned potentials made this structure. NEP89 quenched the two films, and PET-MAD relaxed them, and then, with every mass set to 25 u, melted the middle of the stack at 5000 K, held it at 3200 K for 4.5 ps, cooled it to 1400 K in 9 ps and then to 100 K, and relaxed it. r²SCAN at 500 eV (PAW, Γ point, dipole correction) then relaxed it for up to 12 steps, towards 0.12 eV/Å. Atoms tagged 0 stayed where the potentials put them, and those tagged 2 moved as one body. The undoped stacks' and crystalline oxides' values were calculated beforehand in the DFT code, with the same PAW files. A threshold shift is the vacuum step of a blank, which is the same stack with a layer of HfO₂, less this stack's.", "check_against_measurements": "This method missed its check: for six elements, differences between mean shifts were 0.32 V off, where 0.25 was allowed and predicting no change gives 0.44. That supports a large change's direction, and not its size. The other quantities are unchecked. No measured shift was compared for Ca. No measured shift was compared for Lu.", "limits": "There is no silicon channel, gate metal or fixed charge, and the layer was put at the interface by hand. The potentials have no explicit long-range electrostatics. PET-MAD's energies favour large dipoles more than r²SCAN's do, so it probably exaggerates differences between layers. The slab's free faces can set its gap. The melt's height is fixed by an assumed volume for each oxide, which the added thickness mostly repeats.", "note": "This is one small glass. Its step scatters from glass to glass by 0.6 to 1.2 V, depending on the layer, so only the mean of many is a prediction. A state's shares are as the DFT code divides it among the atoms, and another division would give other shares.", "zero_of_the_shifts": "The blank only adds HfO₂ to HfO₂, which should shift nothing, yet its vacuum step lies 0.26 ± 0.05 V from that of the stack with no layer, for an unknown cause. So the zero of these shifts is unsure by about that much, and those from the blank were mostly more negative than the measured ones.", "threshold_shift_of_all_cells_V": {"mean": -0.442, "standard_error": 0.078, "cells": 128, "mean_from_the_stack_with_no_layer": -0.178}, "r2SCAN": {"vacuum_step_hafnia_less_silica_eV": -2.015, "slab_gap_eV": 3.224, "highest_filled_state_shares": {"O": 0.92, "Si": 0.05, "Hf": 0.0, "Lu": 0.01, "Ca": 0.02}, "lowest_empty_state_shares": {"O": 0.39, "Si": 0.0, "Hf": 0.61, "Lu": 0.0, "Ca": 0.0}, "threshold_shift_V": 0.154, "largest_force_left_eV_per_angstrom": 0.081, "dopants": {"Ca": {"effective_coordination_number": 3.69, "oxygen_bond_angstrom": 2.279, "share_of_its_oxygens_on_Si": 0.86, "share_of_its_oxygens_on_Hf": 0.14}, "Lu": {"effective_coordination_number": 5.08, "oxygen_bond_angstrom": 2.192, "share_of_its_oxygens_on_Si": 0.58, "share_of_its_oxygens_on_Hf": 0.5}}, "Si_O_Si_bridges": 40, "oxygens_on_one_Si": 16, "O_O_bonds": 0}, "structure_from_the_learned_potentials": {"cell_angstrom": [10.5, 10.5, 29.0], "elements": "O O O O Si O Si O O O O O Si O O Si Si Si O Si Si O O O Si O Si O O Si O O O Si O O O O O Si Si O O Si O O O O O Si Si O O O O O O Si Si O Si O O O Si Si O O Si O O Si O Hf Hf O O O O O O O O O O O O Hf O O Hf Hf O O O Hf Hf O O Hf O Hf Hf O Hf Hf Hf Hf O O Hf O Hf O O O O O O O O O O Hf O O O O Hf Hf Hf Hf O O O O Hf O Hf O O Hf O O O Lu O Lu Lu Ca O O O Lu O O Lu O O Ca Lu O O", "tags": "0100111100100001010001101111000100100000111011001000101111110001101011012121122222111221122212221112111211211122221211112111212221121222222121111111111111111111111", "positions_angstrom": [[7.958, 3.794, 7.714], [7.477, 6.014, 17.761], [5.118, 6.359, 5.414], [9.864, 5.05, 6.163], [2.935, 9.614, 9.697], [0.932, 2.85, 9.914], [3.603, 5.043, 10.486], [6.214, 8.815, 10.142], [9.252, 0.925, 7.865], [0.346, 1.408, 5.732], [6.877, 6.155, 13.356], [6.62, 9.999, 7.728], [1.799, 3.466, 8.676], [5.679, 4.941, 7.502], [5.818, 0.955, 5.554], [1.084, 6.426, 11.409], [1.825, 1.175, 6.41], [7.936, 5.36, 16.326], [1.164, 7.209, 6.62], [4.845, 2.131, 6.105], [5.746, 4.946, 5.87], [6.301, 3.454, 9.744], [5.57, 0.614, 11.606], [1.703, 10.051, 6.415], [0.952, 1.372, 10.595], [9.031, 4.147, 16.307], [9.927, 3.943, 14.915], [2.406, 3.081, 17.634], [5.318, 7.782, 7.743], [0.31, 5.913, 7.194], [3.46, 8.271, 6.068], [0.865, 1.69, 12.176], [8.858, 8.914, 8.894], [5.643, 9.071, 8.676], [3.306, 8.805, 11.062], [2.117, 8.838, 8.494], [7.311, 4.863, 5.405], [4.976, 3.59, 5.353], [1.847, 2.175, 7.698], [2.095, 8.552, 6.895], [9.268, 7.391, 9.517], [2.104, 0.58, 16.672], [7.808, 0.359, 10.252], [9.296, 1.217, 6.235], [3.609, 4.036, 11.776], [3.264, 3.896, 9.258], [4.357, 10.012, 8.994], [9.771, 6.56, 8.22], [8.023, 6.746, 10.241], [6.4, 3.652, 8.186], [5.002, 7.804, 6.143], [8.697, 2.614, 5.659], [0.053, 7.347, 10.558], [8.28, 0.032, 5.686], [9.374, 7.38, 13.232], [10.337, 0.335, 10.104], [4.913, 5.904, 10.315], [9.019, 0.002, 9.208], [6.721, 10.07, 11.178], [4.351, 7.032, 12.901], [6.719, 10.214, 6.09], [3.318, 1.574, 5.832], [5.481, 2.404, 7.615], [0.332, 10.385, 14.057], [0.666, 1.401, 13.791], [8.514, 4.124, 6.217], [2.359, 0.581, 10.187], [6.064, 8.851, 5.466], [8.435, 6.253, 13.821], [0.813, 5.148, 12.296], [1.253, 4.799, 7.927], [3.24, 8.148, 12.576], [6.216, 2.424, 21.823], [8.632, 9.354, 19.476], [7.681, 2.422, 23.216], [5.096, 7.665, 16.072], [10.126, 4.205, 19.963], [0.963, 5.925, 21.826], [0.964, 9.429, 21.823], [0.966, 2.428, 21.833], [8.939, 9.438, 21.625], [3.728, 7.678, 23.582], [7.552, 0.618, 19.797], [1.695, 7.547, 12.579], [4.532, 7.736, 19.84], [6.534, 4.17, 23.645], [3.691, 9.439, 21.626], [0.793, 0.54, 18.216], [7.398, 2.222, 17.895], [3.726, 4.176, 23.593], [5.104, 7.673, 22.116], [7.686, 5.921, 23.215], [10.068, 7.693, 19.905], [1.289, 7.677, 23.635], [8.942, 2.425, 21.634], [5.098, 0.675, 22.115], [6.192, 0.67, 18.296], [3.843, 4.039, 14.987], [10.021, 2.391, 14.402], [10.348, 0.678, 22.118], [2.304, 0.857, 19.559], [5.883, 7.728, 17.995], [3.522, 9.632, 19.594], [6.539, 7.672, 23.641], [3.586, 5.791, 19.536], [3.354, 2.233, 15.988], [7.686, 9.426, 23.212], [3.467, 2.533, 19.438], [4.891, 5.881, 18.068], [4.762, 2.276, 17.808], [2.436, 5.925, 23.212], [6.213, 9.424, 21.826], [2.434, 2.426, 23.22], [8.973, 4.176, 23.589], [4.826, 4.093, 19.942], [1.282, 0.675, 23.644], [0.897, 4.5, 15.209], [10.36, 2.377, 18.12], [1.35, 8.042, 16.028], [7.656, 4.166, 19.612], [8.973, 0.674, 23.59], [2.271, 4.157, 19.847], [10.05, 5.914, 17.964], [8.687, 5.957, 19.525], [6.53, 0.675, 23.641], [1.984, 9.007, 18.561], [3.724, 0.678, 23.589], [1.285, 4.179, 23.647], [10.351, 7.678, 22.113], [8.757, 2.39, 19.466], [0.646, 7.658, 17.873], [10.35, 4.174, 22.121], [7.439, 7.629, 19.636], [8.94, 5.927, 21.629], [8.978, 7.679, 23.582], [3.693, 5.922, 21.629], [2.435, 9.429, 23.21], [3.691, 2.43, 21.634], [5.098, 4.171, 22.12], [8.376, 6.635, 15.446], [6.215, 5.92, 21.83], [0.873, 4.291, 18.332], [4.644, 9.542, 17.929], [10.068, 0.591, 19.971], [7.175, 9.429, 17.868], [0.424, 8.369, 14.139], [2.332, 6.084, 10.426], [6.334, 6.931, 11.4], [5.14, 5.892, 14.748], [5.373, 10.282, 13.685], [4.862, 0.743, 19.945], [2.111, 2.015, 14.313], [9.021, 4.733, 13.812], [2.24, 4.046, 13.448], [3.28, 9.213, 13.809], [9.985, 9.459, 17.884], [6.13, 4.053, 18.096], [6.956, 9.132, 12.458], [4.549, 0.667, 15.559], [4.69, 2.192, 10.286], [3.319, 9.347, 16.073], [6.51, 4.699, 15.92], [2.026, 6.188, 18.348]]}, "structure_after_r2SCAN": {"cell_angstrom": [10.5, 10.5, 29.0], "elements": "O O O O Si O Si O O O O O Si O O Si Si Si O Si Si O O O Si O Si O O Si O O O Si O O O O O Si Si O O Si O O O O O Si Si O O O O O O Si Si O Si O O O Si Si O O Si O O Si O Hf Hf O O O O O O O O O O O O Hf O O Hf Hf O O O Hf Hf O O Hf O Hf Hf O Hf Hf Hf Hf O O Hf O Hf O O O O O O O O O O Hf O O O O Hf Hf Hf Hf O O O O Hf O Hf O O Hf O O O Lu O Lu Lu Ca O O O Lu O O Lu O O Ca Lu O O", "tags": "0100111100100001010001101111000100100000111011001000101111110001101011012121122222111221122212221112111211211122221211112111212221121222222121111111111111111111111", "positions_angstrom": [[7.958, 3.794, 7.714], [7.252, 5.93, 17.508], [5.118, 6.359, 5.414], [9.864, 5.05, 6.163], [2.925, 9.631, 9.672], [0.9, 2.858, 9.89], [3.564, 5.025, 10.47], [6.216, 8.812, 10.14], [9.252, 0.925, 7.865], [0.346, 1.408, 5.732], [6.761, 5.897, 13.178], [6.62, 9.999, 7.728], [1.799, 3.466, 8.676], [5.679, 4.941, 7.502], [5.818, 0.955, 5.554], [1.046, 6.424, 11.378], [1.825, 1.175, 6.41], [7.773, 5.229, 16.125], [1.164, 7.209, 6.62], [4.845, 2.131, 6.105], [5.746, 4.946, 5.87], [6.307, 3.452, 9.744], [5.58, 0.566, 11.624], [1.703, 10.051, 6.415], [0.926, 1.371, 10.539], [8.8, 3.952, 16.181], [9.744, 3.694, 14.844], [2.168, 2.908, 17.401], [5.318, 7.782, 7.743], [0.31, 5.913, 7.194], [3.46, 8.271, 6.068], [0.763, 1.72, 12.113], [8.858, 8.914, 8.894], [5.643, 9.071, 8.676], [3.261, 8.772, 10.994], [2.117, 8.838, 8.494], [7.311, 4.863, 5.405], [4.976, 3.59, 5.353], [1.847, 2.175, 7.698], [2.095, 8.552, 6.895], [9.253, 7.393, 9.495], [1.965, 0.39, 16.491], [7.804, 0.367, 10.233], [9.296, 1.217, 6.235], [3.55, 4.048, 11.785], [3.262, 3.86, 9.268], [4.357, 10.012, 8.994], [9.771, 6.56, 8.22], [7.999, 6.718, 10.166], [6.4, 3.652, 8.186], [5.002, 7.804, 6.143], [8.697, 2.614, 5.659], [0.038, 7.37, 10.534], [8.28, 0.032, 5.686], [9.212, 7.09, 12.927], [10.344, 0.297, 10.076], [4.863, 5.88, 10.233], [9.012, -0.002, 9.192], [6.749, 10.054, 11.176], [4.276, 6.995, 12.789], [6.719, 10.214, 6.09], [3.318, 1.574, 5.832], [5.481, 2.404, 7.615], [0.208, 10.205, 13.806], [0.541, 1.236, 13.674], [8.514, 4.124, 6.217], [2.356, 0.601, 10.178], [6.064, 8.851, 5.466], [8.331, 5.964, 13.591], [0.756, 5.166, 12.293], [1.253, 4.799, 7.927], [3.198, 8.15, 12.499], [5.935, 2.287, 21.546], [8.374, 9.229, 19.181], [7.4, 2.285, 22.939], [4.923, 7.523, 15.83], [9.872, 4.078, 19.658], [0.682, 5.788, 21.55], [0.683, 9.292, 21.546], [0.685, 2.291, 21.556], [8.658, 9.301, 21.348], [3.446, 7.541, 23.305], [7.293, 0.482, 19.482], [1.643, 7.557, 12.551], [4.278, 7.58, 19.602], [6.252, 4.033, 23.368], [3.409, 9.302, 21.35], [0.568, 0.377, 17.966], [7.15, 2.078, 17.597], [3.445, 4.039, 23.316], [4.822, 7.536, 21.84], [7.405, 5.784, 22.938], [9.808, 7.552, 19.633], [1.008, 7.54, 23.358], [8.661, 2.288, 21.357], [4.816, 0.538, 21.838], [5.918, 0.532, 17.971], [3.657, 3.895, 14.851], [9.86, 2.134, 14.36], [10.066, 0.54, 21.841], [2.054, 0.723, 19.324], [5.653, 7.58, 17.774], [3.266, 9.501, 19.341], [6.258, 7.535, 23.364], [3.326, 5.655, 19.257], [3.22, 2.072, 15.847], [7.405, 9.289, 22.935], [3.192, 2.411, 19.206], [4.643, 5.74, 17.8], [4.526, 2.187, 17.615], [2.155, 5.788, 22.935], [5.932, 9.287, 21.55], [2.153, 2.289, 22.944], [8.692, 4.039, 23.312], [4.564, 3.973, 19.688], [1.001, 0.538, 23.367], [0.703, 4.244, 15.22], [10.129, 2.206, 17.851], [1.184, 7.928, 15.796], [7.411, 4.031, 19.324], [8.692, 0.537, 23.313], [1.996, 4.03, 19.565], [9.798, 5.8, 17.674], [8.457, 5.827, 19.253], [6.249, 0.538, 23.364], [1.677, 8.852, 18.426], [3.443, 0.54, 23.312], [1.004, 4.042, 23.37], [10.07, 7.54, 21.836], [8.503, 2.246, 19.161], [0.416, 7.521, 17.617], [10.069, 4.037, 21.844], [7.184, 7.508, 19.391], [8.659, 5.79, 21.352], [8.697, 7.542, 23.306], [3.412, 5.785, 21.352], [2.154, 9.292, 22.934], [3.41, 2.292, 21.358], [4.817, 4.034, 21.843], [8.335, 6.43, 15.203], [5.933, 5.783, 21.553], [0.626, 4.148, 17.998], [4.398, 9.347, 17.704], [9.808, 0.435, 19.695], [6.932, 9.286, 17.577], [0.117, 8.187, 13.966], [2.283, 6.049, 10.404], [6.3, 6.879, 11.301], [4.962, 5.727, 14.518], [5.495, 10.208, 13.709], [4.616, 0.597, 19.668], [1.978, 1.82, 14.213], [8.922, 4.448, 13.652], [2.069, 3.872, 13.331], [3.343, 9.253, 13.669], [9.737, 9.317, 17.585], [5.889, 3.923, 17.838], [7.05, 9.118, 12.442], [4.54, 0.548, 15.558], [4.736, 2.144, 10.26], [3.172, 9.181, 15.833], [6.356, 4.577, 15.682], [1.781, 6.043, 18.054]]}, "run_times": ["melt and quench of 2 cells with the learned potential PET-MAD, 64 runs (163 atoms): 2,431 to 6,362 s each on 4 vCPUs (AMD EPYC, Intel Xeon).", "r²SCAN relaxation, 128 runs (163 atoms): 152 to 1,458 s each on 16 vCPUs (AMD EPYC, Intel Xeon).", "HSE06 single point, 4 runs (163 atoms): 861 to 1,273 s each on 16 vCPUs (AMD EPYC, Intel Xeon)."]}